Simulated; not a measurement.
{"formula": "RbAm2SbS8", "space_group": "Cm", "property": "relaxed structure and formation energy", "method": {"name": "r²SCAN+rVV10", "program": "dft", "known_error": "On compounds of Pa to Cm in our tests, with or without rVV10, it missed over 50 measured formation enthalpies by 0.07 to 0.08 eV per atom and 147 volumes by 2.2% on average."}, "notes": ["DFT took every step of the relaxation. No distortion of lower symmetry was looked for, except any that an order of spins or orbitals brings, so the crystal may be unstable against one.", "The values with spin–orbit coupling rest on a further run, with no atom moved and the spins started along c. All the others leave it out. With Pa to Cm we haven't tested the coupling's effect on the formation energy against measurement, and it can differ much between functionals and between programs.", "The hull is built from a list of measured and predicted phases of these elements, in the same method. Most of those were relaxed by a learned potential and then loosely by DFT, which in a few left the potential's cell as it was.", "In our tests the cohesive energies of Th to Cm missed by up to 1 eV per atom.", "The density takes Am's mass number as 243.", "The states at the Fermi level are averaged over about 0.1 eV.", "A label such as S1 counts that element's sites, in the structure's order.", "Our list of phases has no other structure of this formula, so none was compared.", "Nearly all the compounds of Am from which the hull is built are copies of like elements' compounds, so a missing competing phase is likelier than usual.", "A partly filled 5f shell has several states in r²SCAN, and a calculation can end in one that is up to 0.1 eV per atom above the lowest, with another gap and another ranking of the magnetic orders. In our tests against measurement, r²SCAN bound trivalent americium too weakly, by about 0.8 eV for each Am atom, and tetravalent by 0.4. So it can make americium divalent where it really isn't.", "The moments on americium are the spins alone, without the orbital moment. In trivalent americium, the usual kind, the orbital moment cancels the spin, so americium may really have no moment.", "Americium has no stable isotope, so this crystal is radioactive.", "r²SCAN puts the filled 5f levels of americium too high and the empty ones too low, which can close a gap, and then makes its magnetic order unreliable.", "r²SCAN+rVV10 can give a metal moments that are too large, or that the real one lacks, and can choose the wrong order."], "caution": "Some of these results are doubtful; see the notes after them.", "structure": {"cell": {"a": 7.959, "b": 11.249, "c": 7.137, "beta": 106.75}, "sites": [["Rb", "2a", 0, 0, 0], ["Am", "4b", 0.1281, 0.2502, 0.5418], ["Sb", "2a", 0.455, 0, 0.8394], ["S", "2a", 0.159, 0, 0.6127], ["S", "2a", 0.6369, 0, 0.6179], ["S", "4b", 0.3053, 0.3553, 0.2894], ["S", "4b", 0.3154, 0.1749, 0.2842], ["S", "4b", 0.4469, 0.2344, 0.8126]], "relaxed_in": "r²SCAN+rVV10", "before_relaxation": {"source": "a guess, made by putting other elements into another crystal's structure, with its cell estimated from like compounds, by learned potentials and a fit to DFT's volumes", "space_group": "Cm", "cell": {"a": 7.986, "b": 11.157, "c": 7.587, "beta": 105.36}, "sites": [["Rb", "2a", 0, 0, 0], ["Am", "4b", 0.1326, 0.25, 0.5348], ["Sb", "2a", 0.4541, 0, 0.8178], ["S", "2a", 0.159, 0, 0.6094], ["S", "2a", 0.6437, 0, 0.6102], ["S", "4b", 0.3229, 0.3502, 0.3062], ["S", "4b", 0.3241, 0.1666, 0.2979], ["S", "4b", 0.4462, 0.2393, 0.7867]]}}, "values": {"formation_energy_eV_per_atom": -1.095, "energy_above_hull_meV_per_atom": 58, "cohesive_energy_eV_per_atom": 3.89, "band_gap_eV": 0.0, "states_at_fermi_level_per_eV_per_atom": 0.31, "unenhanced_sommerfeld_coefficient_mJ_per_K2_per_mol_of_atoms": 0.72, "density_g_per_cm3": 5.16, "volume_Å3_per_atom": 25.5, "magnetic_order": "ferromagnetic", "kind_of_order_is_decided_in_this_method": false, "net_moment_μB_per_formula_unit": 10.0, "formation_energy_with_spin_orbit_eV_per_atom": -1.13, "band_gap_with_spin_orbit_eV": 0.0, "states_at_fermi_level_with_spin_orbit_per_eV_per_atom": 0.29, "dimensions_of_bonding": 3, "is_polar": true, "nearest_neighbours_Å": {"S–S": 2.03, "Sb–S": 2.43, "Am–S": 2.72, "Rb–S": 3.25}, "neighbours": {"Rb": "8 S at 3.25 to 3.37 Å", "Am": "8 S at 2.72 to 2.93 Å", "Sb": "4 S (1 at 2.43, 1 at 2.44 and 2 at 2.64 Å) [SbS₄, all to one side, with angles of 87, 88, 102 and 172°]", "S1, S2 and S5": "1 Sb at 2.43 to 2.64 Å, 2 Am at 2.72 to 2.86 Å and 1 Rb at 3.25 to 3.36 Å", "S3 and S4": "1 S at 2.03 Å, 2 Am at 2.77 to 2.93 Å and 1 Rb at 3.34 to 3.37 Å"}, "shortest_distances_of_other_pairs_Å": {"Am–Am": 3.98, "Am–Sb": 4.0}, "lowest_mixture_of_other_formulas": [{"formula": "AmS2", "space_group": "P2_1/c", "share_of_atoms": 0.5, "formation_energy_eV_per_atom": -1.724, "structure_is_by_analogy": true}, {"formula": "RbSb2S4", "space_group": "P-1", "share_of_atoms": 0.233, "formation_energy_eV_per_atom": -0.63, "structure_is_by_analogy": true}, {"formula": "Rb3SbS4", "space_group": "Pnma", "share_of_atoms": 0.133, "formation_energy_eV_per_atom": -1.087, "structure_is_from": "the Materials Project"}, {"formula": "S", "share_of_atoms": 0.133}], "energy_above_that_mixture_meV_per_atom": 58}, "notes_on_the_results": {"notes": ["One compound that might be among its lowest competing phases, Am₆Sb₆S₁₇ (structure by analogy, space group P2_12_12_1, with 116 atoms in its primitive cell), went uncalculated, so the energy above the hull may be too low.", "Through its 8 S, Am shares faces with 2 Am, edges with 2 Sb, and corners with 2 Am. Through its 4 S, Sb shares edges with 4 Am. That count leaves out Rb.", "The formation energy is relative to bcc Rb, double hcp Am (antiferromagnetic in r²SCAN+rVV10, unlike the real metal), rhombohedral Sb and orthorhombic S₈.", "The relaxed crystal is itself among the listed phases, one built by analogy with a form of RbU₂SbS₈.", "The magnetic order is undecided, since the lowest states are too close to rank with confidence."]}, "run_times": {"relaxation_and_ground_state": ["r²SCAN+rVV10 single point (12 atoms, 30 k-points, spin-polarised): 2.7 min on 4 vCPUs (Intel Xeon).", "r²SCAN+rVV10 single point, 19 runs (spin-polarised): from 35 s (24 atoms, 100 k-points, light settings) to 12 min (48 atoms, 96 k-points) on 16 vCPUs, summing to 43 min.", "r²SCAN+rVV10 relaxation, 3 runs (spin-polarised): from 1.9 min (12 atoms, 128 k-points, 2 steps) to 43 min (48 atoms, 32 k-points, 7 steps) on 16 vCPUs (Intel Xeon), summing to 51 min.", "r²SCAN+rVV10 single point with band energies, 2 runs (12 atoms, 384 k-points, spin-polarised): 2.1 min (bands at 216 k-points) and 2.2 min (bands at 32 k-points) on 16 vCPUs.", "r²SCAN+rVV10 single point with density of states (12 atoms, 64 k-points, 512-point k-mesh for the density of states, spin-polarised): 63 s on 16 vCPUs (Intel Xeon).", "r²SCAN+rVV10+SOC single point with density of states (12 atoms, 64 k-points, 512-point k-mesh for the density of states): 5.1 min on 16 vCPUs (AMD EPYC).", "Together these used 28 vCPU-hours."]}}